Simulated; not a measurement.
{"material": "amorphous SiO₂/largely crystalline HfO₂ with an oxide layer of 50% Ba and 50% Y", "family": "dipole layers between amorphous silica and largely crystalline hafnia", "design": {"dopant": "Y", "codopant": "Ba", "share": 50}, "added_cations_1e14_per_cm2": {"Ba": 3.63, "Y": 3.63}, "method": "Learned potentials made this structure. NEP89 quenched the two films, and PET-MAD relaxed them, and then, with every mass set to 25 u, melted the middle of the stack at 5000 K, held it at 3200 K for 4.5 ps, cooled it to 1400 K in 9 ps and then to 100 K, and relaxed it. r²SCAN at 500 eV (PAW, Γ point, dipole correction) then relaxed it for up to 12 steps, towards 0.12 eV/Å. Atoms tagged 0 stayed where the potentials put them, and those tagged 2 moved as one body. The undoped stacks' and crystalline oxides' values were calculated beforehand in the DFT code, with the same PAW files. A threshold shift is the vacuum step of a blank, which is the same stack with a layer of HfO₂, less this stack's.", "check_against_measurements": "This method missed its check: for six elements, differences between mean shifts were 0.32 V off, where 0.25 was allowed and predicting no change gives 0.44. That supports a large change's direction, and not its size. The other quantities are unchecked. No measured shift was compared for Ba. Measured with Y alone, in other stacks: −0.14 V for 0.1 nm of its oxide, and −0.22 V for 0.7 nm (Zheng et al., IEEE Transactions on Electron Devices, 2022).", "limits": "There is no silicon channel, gate metal or fixed charge, and the layer was put at the interface by hand. The potentials have no explicit long-range electrostatics. PET-MAD's energies favour large dipoles more than r²SCAN's do, so it probably exaggerates differences between layers. The slab's free faces can set its gap. The melt's height is fixed by an assumed volume for each oxide, which the added thickness mostly repeats.", "note": "This is one small glass. Its step scatters from glass to glass by 0.6 to 1.2 V, depending on the layer, so only the mean of many is a prediction. A state's shares are as the DFT code divides it among the atoms, and another division would give other shares.", "zero_of_the_shifts": "The blank only adds HfO₂ to HfO₂, which should shift nothing, yet its vacuum step lies 0.26 ± 0.05 V from that of the stack with no layer, for an unknown cause. So the zero of these shifts is unsure by about that much, and those from the blank were mostly more negative than the measured ones.", "threshold_shift_of_all_cells_V": {"mean": -1.091, "standard_error": 0.063, "cells": 128, "mean_from_the_stack_with_no_layer": -0.827}, "r2SCAN": {"vacuum_step_hafnia_less_silica_eV": -0.563, "slab_gap_eV": 3.522, "highest_filled_state_shares": {"O": 0.95, "Si": 0.0, "Hf": 0.02, "Y": 0.02, "Ba": 0.02}, "lowest_empty_state_shares": {"O": 0.43, "Si": 0.0, "Hf": 0.56, "Y": 0.0, "Ba": 0.01}, "threshold_shift_V": -0.986, "largest_force_left_eV_per_angstrom": 0.106, "dopants": {"Ba": {"effective_coordination_number": 4.71, "oxygen_bond_angstrom": 2.65, "share_of_its_oxygens_on_Si": 0.43, "share_of_its_oxygens_on_Hf": 0.64}, "Y": {"effective_coordination_number": 5.13, "oxygen_bond_angstrom": 2.262, "share_of_its_oxygens_on_Si": 0.61, "share_of_its_oxygens_on_Hf": 0.39}}, "Si_O_Si_bridges": 41, "oxygens_on_one_Si": 13, "O_O_bonds": 0}, "structure_from_the_learned_potentials": {"cell_angstrom": [10.5, 10.5, 30.0], "elements": "O O Si O O O O O O O Si O O O Si Si O O Si Si O O Si Si O O Si O Si Si O Si Si Si Si Si O Si Si O Si O Si O O O O O Si O O O O O O Si O O O O O O O Si O O Si O O O O O Hf O O Hf O O O O O Hf Hf Hf O Hf O O O O Hf O O O Hf O O Hf Hf O O O O O O O Hf O O O Hf Hf Hf O O O O O O O O Hf O O O Hf Hf Hf O Hf O Hf O O Hf O O O O Hf Hf Hf O O Y Y Ba O O O Y O Ba Ba O O O Ba O O Y O", "tags": "010111010010110100001001011111000111000000000101000011110111110111111000211212212211112222212211112211211212211121122121221121121222211211221221111111111111111111", "positions_angstrom": [[8.918, 8.432, 8.636], [5.911, 0.89, 11.508], [9.775, 1.052, 7.402], [7.982, 10.185, 10.379], [10.019, 8.411, 10.881], [4.94, 5.992, 16.909], [4.837, 8.443, 8.234], [2.988, 10.012, 12.666], [6.283, 1.078, 8.85], [0.777, 1.049, 6.815], [3.641, 8.094, 11.026], [5.702, 6.305, 5.806], [0.812, 0.459, 11.488], [4.442, 6.932, 10.18], [7.134, 6.383, 6.678], [4.264, 9.504, 13.507], [3.78, 4.45, 5.551], [2.109, 9.531, 5.69], [1.842, 8.138, 6.531], [5.511, 2.351, 8.204], [0.692, 8.973, 13.168], [2.535, 3.349, 7.504], [4.111, 5.93, 6.201], [8.993, 3.426, 10.643], [6.579, 3.515, 7.981], [1.314, 0.786, 14.287], [0.552, 1.408, 10.188], [5.908, 5.725, 11.949], [1.408, 10.467, 12.956], [8.555, 8.678, 10.199], [4.159, 5.885, 7.825], [8.142, 3.76, 7.703], [2.794, 3.078, 9.074], [5.517, 1.658, 12.904], [10.327, 4.98, 12.998], [0.577, 7.876, 11.979], [8.94, 2.442, 7.103], [2.239, 0.499, 6.388], [9.228, 8.556, 7.045], [8.087, 7.658, 6.276], [5.133, 6.892, 8.668], [8.111, 5.044, 6.678], [3.501, 2.99, 6.24], [4.367, 2.756, 9.273], [4.866, 2.257, 6.73], [4.205, 2.547, 12.67], [2.849, 6.98, 5.882], [4.835, 8.341, 12.253], [3.508, 9.333, 8.563], [3.264, 0.193, 7.669], [6.653, 6.576, 8.22], [2.259, 8.384, 8.1], [7.359, 7.787, 10.93], [9.453, 4.877, 14.353], [10.453, 2.789, 10.758], [5.315, 4.729, 15.935], [0.204, 7.961, 6.588], [2.539, 4.216, 10.174], [7.837, 2.305, 10.787], [2.184, 7.536, 11.524], [7.047, 7.333, 13.631], [4.748, 5.085, 14.422], [8.663, 4.085, 9.214], [7.013, 0.973, 10.337], [3.482, 9.455, 10.168], [10.462, 6.555, 12.603], [6.419, 7.238, 12.176], [1.949, 1.732, 9.478], [9.058, 4.451, 11.934], [9.102, 10.183, 6.793], [2.8, 1.732, 5.457], [9.939, 0.973, 9.022], [10.219, 7.966, 24.116], [4.819, 10.271, 20.701], [8.555, 2.532, 20.399], [6.719, 2.718, 24.118], [9.946, 5.01, 18.868], [1.472, 4.012, 24.49], [3.219, 1.243, 22.729], [5.295, 0.544, 17.173], [10.217, 9.218, 22.532], [3.219, 2.717, 24.116], [5.238, 1.104, 19.098], [10.382, 8.838, 20.426], [10.287, 7.566, 18.877], [8.382, 6.51, 19.128], [8.469, 1.573, 24.543], [3.219, 6.494, 22.731], [6.72, 6.493, 22.73], [8.467, 9.262, 24.49], [8.469, 5.381, 23.018], [7.135, 0.066, 19.58], [10.22, 6.496, 22.727], [1.468, 1.571, 24.541], [1.508, 1.086, 19.432], [1.4, 5.071, 20.773], [0.098, 2.349, 18.736], [10.262, 3.708, 20.388], [3.219, 7.967, 24.118], [4.969, 1.571, 24.542], [1.477, 10.267, 20.966], [1.533, 2.541, 20.843], [10.218, 1.244, 22.73], [8.444, 8.105, 20.603], [4.823, 7.72, 20.563], [4.97, 6.821, 24.542], [4.88, 6.222, 19.084], [6.718, 9.217, 22.534], [10.218, 3.968, 22.536], [5.128, 2.582, 20.605], [6.529, 8.888, 20.419], [8.685, 1.394, 18.512], [6.72, 7.966, 24.117], [1.539, 7.714, 20.621], [8.519, 6.739, 17.112], [4.965, 4.012, 24.491], [8.466, 4.013, 24.492], [1.035, 5.904, 16.988], [6.719, 1.244, 22.731], [3.276, 2.061, 18.938], [8.471, 6.821, 24.543], [4.969, 0.131, 23.017], [6.57, 7.692, 18.777], [3.218, 4.902, 18.912], [3.219, 3.967, 22.532], [3.313, 3.602, 20.427], [6.837, 3.719, 20.355], [1.468, 0.132, 23.015], [4.957, 5.079, 20.852], [4.969, 5.382, 23.018], [4.968, 9.261, 24.491], [8.468, 0.132, 23.017], [6.719, 3.966, 22.534], [3.164, 7.422, 18.642], [3.151, 8.875, 20.235], [1.467, 9.262, 24.488], [6.952, 4.534, 15.759], [8.468, 5.146, 20.918], [3.219, 9.216, 22.533], [10.219, 2.717, 24.118], [1.485, 6.211, 18.965], [1.468, 5.382, 23.018], [1.468, 6.821, 24.542], [2.658, 10.067, 18.662], [9.468, 4.819, 16.613], [7.133, 4.779, 13.604], [3.12, 1.372, 16.101], [6.722, 2.406, 18.58], [5.21, 0.292, 13.846], [8.728, 2.786, 16.989], [3.368, 4.39, 12.114], [6.758, 5.155, 18.959], [2.748, 6.539, 15.372], [10.029, 8.934, 16.697], [6.645, 2.484, 13.738], [10.148, 10.352, 19.087], [4.034, 8.722, 14.851], [6.341, 8.492, 16.292], [1.353, 4.465, 13.046], [8.189, 0.192, 16.904], [6.789, 2.11, 16.219], [4.803, 3.258, 16.37]]}, "structure_after_r2SCAN": {"cell_angstrom": [10.5, 10.5, 30.0], "elements": "O O Si O O O O O O O Si O O O Si Si O O Si Si O O Si Si O O Si O Si Si O Si Si Si Si Si O Si Si O Si O Si O O O O O Si O O O O O O Si O O O O O O O Si O O Si O O O O O Hf O O Hf O O O O O Hf Hf Hf O Hf O O O O Hf O O O Hf O O Hf Hf O O O O O O O Hf O O O Hf Hf Hf O O O O O O O O Hf O O O Hf Hf Hf O Hf O Hf O O Hf O O O O Hf Hf Hf O O Y Y Ba O O O Y O Ba Ba O O O Ba O O Y O", "tags": "010111010010110100001001011111000111000000000101000011110111110111111000211212212211112222212211112211211212211121122121221121121222211211221221111111111111111111", "positions_angstrom": [[8.918, 8.432, 8.636], [5.825, 0.772, 11.419], [9.775, 1.052, 7.402], [7.999, 10.176, 10.374], [9.894, 8.236, 10.908], [4.388, 5.839, 16.599], [4.837, 8.443, 8.234], [2.834, 10.01, 12.631], [6.283, 1.078, 8.85], [0.777, 1.049, 6.815], [3.541, 8.024, 10.978], [5.702, 6.305, 5.806], [0.718, 0.315, 11.352], [4.382, 6.908, 10.139], [7.134, 6.383, 6.678], [4.07, 9.4, 13.447], [3.78, 4.45, 5.551], [2.109, 9.531, 5.69], [1.842, 8.138, 6.531], [5.511, 2.351, 8.204], [0.586, 8.905, 13.138], [2.535, 3.349, 7.504], [4.111, 5.93, 6.201], [8.966, 3.371, 10.615], [6.579, 3.515, 7.981], [0.966, 0.821, 14.083], [0.546, 1.384, 10.161], [5.919, 5.679, 11.784], [1.242, 10.408, 12.856], [8.493, 8.644, 10.187], [4.159, 5.885, 7.825], [8.142, 3.76, 7.703], [2.794, 3.078, 9.074], [5.305, 1.488, 12.786], [10.161, 4.886, 12.995], [0.491, 7.775, 11.986], [8.94, 2.442, 7.103], [2.239, 0.499, 6.388], [9.228, 8.556, 7.045], [8.087, 7.658, 6.276], [5.133, 6.892, 8.668], [8.111, 5.044, 6.678], [3.501, 2.99, 6.24], [4.367, 2.756, 9.273], [4.866, 2.257, 6.73], [3.938, 2.285, 12.566], [2.849, 6.98, 5.882], [4.695, 8.273, 12.211], [3.508, 9.333, 8.563], [3.264, 0.193, 7.669], [6.653, 6.576, 8.22], [2.259, 8.384, 8.1], [7.227, 7.813, 10.846], [9.151, 4.737, 14.24], [10.422, 2.734, 10.782], [4.85, 4.651, 15.574], [0.204, 7.961, 6.588], [2.488, 4.213, 10.152], [7.785, 2.279, 10.788], [2.075, 7.484, 11.469], [6.921, 7.283, 13.557], [4.254, 5.02, 14.072], [8.663, 4.085, 9.214], [6.99, 0.932, 10.331], [3.423, 9.419, 10.162], [10.454, 6.474, 12.733], [6.333, 7.197, 12.094], [1.948, 1.728, 9.475], [8.989, 4.462, 11.83], [9.102, 10.183, 6.793], [2.8, 1.732, 5.457], [9.939, 0.973, 9.022], [9.538, 7.747, 23.81], [4.134, 10.049, 20.378], [7.907, 2.319, 20.126], [6.038, 2.499, 23.812], [9.327, 4.817, 18.616], [0.791, 3.793, 24.184], [2.538, 1.024, 22.422], [4.631, 0.436, 16.895], [9.536, 8.999, 22.226], [2.538, 2.498, 23.81], [4.614, 0.916, 18.827], [9.724, 8.633, 20.149], [9.633, 7.361, 18.627], [7.716, 6.323, 18.878], [7.788, 1.354, 24.236], [2.538, 6.275, 22.424], [6.039, 6.274, 22.424], [7.786, 9.042, 24.184], [7.788, 5.162, 22.711], [6.46, -0.152, 19.277], [9.539, 6.277, 22.42], [0.787, 1.352, 24.234], [0.835, 0.867, 19.144], [0.757, 4.841, 20.484], [-0.549, 2.146, 18.438], [9.613, 3.477, 20.11], [2.538, 7.748, 23.811], [4.288, 1.352, 24.236], [0.821, 10.039, 20.663], [0.866, 2.314, 20.56], [9.537, 1.025, 22.424], [7.775, 7.92, 20.319], [4.145, 7.5, 20.261], [4.288, 6.602, 24.236], [4.234, 6.011, 18.776], [6.037, 8.998, 22.228], [9.537, 3.749, 22.23], [4.469, 2.375, 20.317], [5.848, 8.678, 20.141], [8.043, 1.188, 18.227], [6.039, 7.747, 23.811], [0.893, 7.492, 20.328], [7.907, 6.578, 16.884], [4.284, 3.793, 24.185], [7.784, 3.794, 24.186], [0.388, 5.804, 16.722], [6.038, 1.025, 22.424], [2.618, 1.842, 18.666], [7.79, 6.602, 24.236], [4.288, -0.088, 22.711], [5.916, 7.465, 18.524], [2.556, 4.683, 18.589], [2.538, 3.748, 22.226], [2.646, 3.392, 20.127], [6.18, 3.512, 20.052], [0.787, -0.088, 22.709], [4.288, 4.864, 20.532], [4.288, 5.162, 22.712], [4.287, 9.042, 24.184], [7.786, -0.087, 22.711], [6.038, 3.747, 22.228], [2.513, 7.21, 18.31], [2.48, 8.659, 19.907], [0.786, 9.043, 24.182], [6.485, 4.509, 15.456], [7.795, 4.938, 20.614], [2.538, 8.997, 22.227], [9.538, 2.498, 23.812], [0.824, 6.008, 18.708], [0.787, 5.163, 22.712], [0.787, 6.602, 24.236], [1.907, 9.827, 18.324], [8.854, 4.637, 16.431], [6.979, 4.621, 13.378], [2.477, 1.496, 15.97], [6.098, 2.205, 18.307], [5.1, 0.127, 13.767], [8.089, 2.586, 16.713], [3.138, 4.192, 12.216], [6.112, 4.94, 18.648], [2.235, 6.506, 15.271], [9.509, 8.69, 16.451], [6.397, 2.394, 13.563], [9.467, 10.151, 18.831], [3.721, 8.55, 14.711], [5.913, 8.372, 16.112], [1.132, 4.271, 13.11], [7.59, -0.021, 16.639], [6.199, 1.882, 15.926], [4.337, 3.173, 15.966]]}, "run_times": ["melt and quench of 2 cells with the learned potential PET-MAD, 64 runs (162 atoms): 2,029 to 4,530 s each on 4 vCPUs (AMD EPYC, Intel Xeon).", "r²SCAN relaxation, 128 runs (162 atoms): 105 to 1,453 s each on 16 vCPUs (AMD EPYC, Intel Xeon).", "HSE06 single point, 4 runs (162 atoms): 361 to 460 s each on 16 vCPUs (AMD EPYC)."]}